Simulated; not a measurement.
{"formula": "LaCrF7", "space_group": "P2_1/c", "property": "electric field gradients and quadrupole couplings", "method": {"name": "r²SCAN+U (U = 1 eV on Cr)", "program": "dft", "known_error": "In our tests on 74 crystals, none a known magnet or with a U, 83 quadrupole couplings lay typically 10% from the measured ones, but small ones can be far off, and in four salts with nearly degenerate d orbitals Fe's Mössbauer splittings were mostly 1.6 to 3 times too large."}, "notes": ["The gradients are for atoms at rest. Vzz is the tensor's principal value of largest size. A coupling is the size of eQVzz/h, for the isotope's tabulated quadrupole moment Q (Stone, IAEA, INDC(NDS)-0833, 2021). A site's number counts its element's sites in the structure's order.", "The gradients are those of the magnetic state, whose order, uneven filling of the orbitals or slight distortion can give a site a gradient or an asymmetry that the structure's symmetry forbids. Where it makes a site's atoms differ, the largest is given. An NQR line leaves out the hyperfine field of that order, which would split it.", "The remaining notes are on the crystal's structure and ground state.", "In our tests on five chlorides and bromides, the gap in r²SCAN with a U was up to 1.5 eV too narrow. We have tested no fluoride, whose gap may be several eV too narrow.", "r²SCAN+U can choose the wrong magnetic order, or give one to a crystal that really has none."], "caution": "The crystal's structure or ground state is in some doubt; see the notes after the results.", "values": {"sites": {"La": {"Vzz_1e21_V_per_m2": -8.64, "asymmetry": 0.8, "Vzz_axis": "at 34° to its shortest bond (to F)", "isotope": "139La", "quadrupole_coupling_size_MHz": 43.0, "highest_NQR_line_MHz": 8.59}, "Cr": {"Vzz_1e21_V_per_m2": -11.1, "asymmetry": 0.07, "isotope": "53Cr", "quadrupole_coupling_size_MHz": 40.4, "highest_NQR_line_MHz": 20.2}, "F1": {"Vzz_1e21_V_per_m2": 3.52, "asymmetry": 0.61}, "F2": {"Vzz_1e21_V_per_m2": 10.6, "asymmetry": 0.61}, "F3": {"Vzz_1e21_V_per_m2": 10.8, "asymmetry": 0.43}, "F4": {"Vzz_1e21_V_per_m2": 11.7, "asymmetry": 0.06}, "F5": {"Vzz_1e21_V_per_m2": 10.7, "asymmetry": 0.58}, "F6": {"Vzz_1e21_V_per_m2": 11.4, "asymmetry": 0.05}, "F7": {"Vzz_1e21_V_per_m2": 10.9, "asymmetry": 0.54}}}, "structure": {"cell": {"a": 9.136, "b": 5.559, "c": 12.091, "beta": 118.16}, "sites": [["La", "4e", 0.1922, 0.2323, 0.2636], ["Cr", "4e", 0.2761, 0.7445, 0.0423], ["F", "4e", 0.034, 0.6165, 0.7227], ["F", "4e", 0.0527, 0.7363, 0.9545], ["F", "4e", 0.2638, 0.5627, 0.1627], ["F", "4e", 0.2683, 0.0208, 0.1263], ["F", "4e", 0.2882, 0.574, 0.4234], ["F", "4e", 0.2879, 0.0345, 0.4608], ["F", "4e", 0.4998, 0.7438, 0.1338]], "relaxed_in": "r²SCAN+U (U = 1 eV on Cr)", "starting_structure": "a guess, made by putting other elements into another crystal's structure, and relaxing or resizing it with learned potentials"}, "ground_state": {"method": "r²SCAN+U", "program": "dft", "energy_above_hull_meV_per_atom": 0, "magnetic_order": "ferromagnetic", "kind_of_order_is_decided_in_this_method": false}, "notes_on_the_results": {"notes": ["The remaining notes are on the crystal's structure and ground state.", "The magnetic order is undecided, since the lowest states are too close to rank with confidence.", "The gap depends on the order: in r²SCAN+U and on the same k-points, another state, with opposed spins and no net moment, has a gap that is 0.09 eV wider.", "The electrons with a U may settle in several states, and this is the lowest that a search found in this cell."]}, "run_times": {"this_property": ["r²SCAN+U single point with electric field gradients (36 atoms, 96 k-points, spin-polarised): 1.8 min on 16 vCPUs (AMD EPYC)."]}}